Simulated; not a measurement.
{"formula": "Pb2ZrTiO6", "space_group": "R3m", "property": "surface energy and band edges", "of": {"face": "(0 0 0 1)", "terminations": ["half a plane of O, with Pb at 0.46 Å beneath it as cut", "half a plane of O, with Zr at 0.98 Å beneath it as cut"]}, "method": {"name": "r²SCAN on a slab", "program": "dft"}, "notes": ["The cut leaves half of one plane on each side, and a face that ends in a whole plane can have very different values.", "The cut breaks 5.3 Pb–O (2.44 Å), 5.3 Ti–O (2.09 Å) and 5.3 Zr–O (2.01 Å) bonds per nm², besides 10.5 Pb–O (2.91 Å) contacts, for the two new faces together.", "The slab's two sides differ, so its energy and stress are their means, and any pair of numbers is in the order of the terminations.", "The slab is bare and stoichiometric. A learned potential (PET-OMat) chose its cut.", "The values leave out spin–orbit coupling.", "The remaining notes are on the crystal's structure and ground state.", "In a wide-gap oxide of Ti, V, Nb, Ta, Mo or W, the gap in r²SCAN is typically 0 to 15% below the measured edge of absorption, by our tests."], "caution": "Some of these results are doubtful; see the notes after them.", "values": {"mean_surface_energy_J_per_m2": null, "ionisation_energy_eV": null, "electron_affinity_eV": null}, "structure": {"cell": {"a": 5.735, "c": 14.245}, "sites": [["Pb", "3a", 0, 0, 0], ["Pb", "3a", 0, 0, 0.4975], ["Zr", "3a", 0, 0, 0.7296], ["Ti", "3a", 0, 0, 0.2297], ["O", "9b", 0.1667, 0.8333, 0.2936], ["O", "9b", 0.1768, 0.8232, 0.7987]], "relaxed_in": "r²SCAN", "starting_structure": "a calculated one from the Materials Project", "slab": {"atoms": 100, "thickness_A": 23.7, "surface_cell": {"a": 5.73, "b": 9.93, "gamma": 90.0}}}, "ground_state": {"method": "r²SCAN", "program": "dft", "energy_above_hull_meV_per_atom": 31, "magnetic_order": "none"}, "notes_on_the_results": {"notes": ["As cut, the slab has an electric field inside, from a polar cut or from charge that passes between its sides, and it wasn't relaxed. Another termination of this face needn't have one. Such a field tilts a slab's levels, and makes its energy depend on its thickness. So its figures are unreliable, and none is given as a value.", "The remaining notes are on the crystal's structure and ground state.", "Another structure of this formula, one from the Materials Project in space group P4mm, lies 10 meV per atom below the crystal."], "on_the_method": {"known_error": "None applies, since it gives no value."}}, "run_times": {"this_property": ["The learned potential PET-OMat, first guess at the structure, which DFT may not use (10 atoms): 7 s on 4 vCPUs (AMD EPYC).", "The learned potential PET-OMat, screening and relaxations of candidate slabs, 5 runs (at most 128 atoms): from 2.8 min (1 face) to 13 min (13 faces) on 16 vCPUs (AMD EPYC), summing to 27 min.", "r²SCAN relaxation in a fixed cell, 2 runs (6 k-points, cell with vacuum): 36 s (40 atoms, 11 steps) and 71 s (60 atoms, 10 steps) on 16 vCPUs (AMD EPYC).", "r²SCAN single point, 19 runs: from 24 s (40 atoms, 12 k-points, cell with vacuum) to 14 min (100 atoms, 60 k-points, cell with vacuum) on 16 vCPUs (AMD EPYC), summing to 56 min.", "r²SCAN single point, 7 runs: from 15 s (10 atoms, 108 k-points) to 37 s (20 atoms, 72 k-points) on 4 vCPUs (AMD EPYC), summing to 2.7 min.", "r²SCAN single point with band energies (60 atoms, 12 k-points, bands at 29 k-points, cell with vacuum): 88 s on 16 vCPUs (AMD EPYC).", "r²SCAN single point with band energies, 2 runs (10 atoms, bands at 1 k-point): 7 s (50 k-points) and 7 s (4×4×4 k-mesh) on 4 vCPUs (AMD EPYC).", "HSE06 single point with band energies (10 atoms, 50 k-points, bands at 2 k-points): 22 s on 16 vCPUs (AMD EPYC).", "HSE06 single point (40 atoms, 6 k-points, cell with vacuum): 11 min on 16 vCPUs (AMD EPYC).", "Together these used 26 vCPU-hours.", "These runs were for 7 cuts of its faces together."]}}